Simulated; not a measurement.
{"formula": "PuO2(IO3)2", "space_group": "P2_1/c", "property": "magnetic ordering temperature, exchange couplings and magnons", "method": {"name": "r²SCAN+rVV10 fit to collinear orders' energies, with a classical Monte Carlo", "program": "The DFT code and UppASD 6.0.2", "known_error": "Our tests had too few crystals with such spins to give its error."}, "notes": ["These values belong to the calculated collinear order, which may well not be the real one, and another order would have others.", "The couplings are from the energies of collinear orders, with the relaxed crystal held. 12 runs were made, in cells of up to 44 atoms. The k-meshes have 15 to 30 points.", "The Curie–Weiss temperature is much rougher than an ordering temperature, and can have the wrong sign where couplings compete.", "With the same couplings, quantum spins S would have mean-field and Curie–Weiss temperatures (S + 1)/S times as large as these classical ones.", "The remaining notes are on the crystal's structure and ground state.", "A partly filled 5f shell has several states in r²SCAN, and a calculation can end in one that is up to 0.1 eV per atom above the lowest, with another gap and another ranking of the magnetic orders.", "r²SCAN puts the filled 5f levels of plutonium too high and the empty ones too low, so the real gap may be much wider than r²SCAN's, as it was by 1.5 to 2 eV in our tests of three dioxides.", "r²SCAN+rVV10 can choose the wrong magnetic order, or give one to a crystal that really has none."], "caution": "Some of these results are doubtful; see the notes after them.", "values": {"curie_temperature_K": null}, "structure": {"cell": {"a": 4.203, "b": 16.929, "c": 5.49, "beta": 118.68}, "sites": [["Pu", "2a", 0, 0, 0], ["I", "4e", 0.4131, 0.1635, 0.7509], ["O", "4e", 0.1533, 0.6328, 0.7255], ["O", "4e", 0.1839, 0.0499, 0.3177], ["O", "4e", 0.4262, 0.0643, 0.9002], ["O", "4e", 0.4133, 0.7189, 0.4314]], "relaxed_in": "r²SCAN+rVV10", "starting_structure": "a guess, made by putting other elements into another crystal's structure, and relaxing or resizing it with learned potentials"}, "ground_state": {"method": "r²SCAN+rVV10", "program": "dft", "energy_above_hull_meV_per_atom": 0, "magnetic_order": "ferromagnetic", "kind_of_order_is_decided_in_this_method": false}, "notes_on_the_results": {"notes": ["Because of the f moments of Pu, none of the figures below is given as a value.", "They are fitted to E = −Σ J e·e over pairs of unit vectors, so a positive J favours parallel spins. There are 4 couplings, out to 8.9 Å, which take in those of longer bonds. The fit has no separate term for 3 bonds within that reach, the shortest at 7.52 Å, so their couplings are either missing or taken in by others. The fit misses the energies by 0.00 meV per spin, where those energies span 1.2 meV per spin. The spins are Pu 2.0 μB, by the orders' net moments. Spin–orbit coupling is left out, and the functional describes the f moments of Pu badly, so what follows may be far from the truth. One of the orders lies 0.17 meV per spin below the calculated order.", "The chief couplings in meV, each with the first atom's number of such neighbours: Pu–Pu +0.53 (2 at 4.20 Å), −0.07 (2 at 5.07 Å), −0.02 (2 at 5.49 Å), 0.00 (4 at 8.90 Å).", "All of one atom's couplings add up to: Pu +0.89 meV.", "Cooled in UppASD, the model ends in a spiral or canted state, 0.17 meV per spin below this order. That gain is 27.3% of the cooled state's energy. In that state the Pu–Pu pairs at 5.07 Å that are parallel in this order have a mean cosine of −1.00, and the Pu–Pu pairs at 5.49 Å that are parallel in this order have a mean cosine of −1.00.", "In a classical Monte Carlo (UppASD) the cooled state orders at 2.0 K, against 4.8 K in mean field. That state isn't the collinear order that was calculated. In two directions or three the order has next to no stiffness against a slow twist, since its couplings are weak there, or cancel. The Monte Carlo's figure then rests on what little holds the order together, and on the shape of the sample that was simulated, so it isn't given as a value. Whether and where the real crystal orders would also depend on quantum fluctuations and on the anisotropy, which is left out. The Curie–Weiss temperature is +3.5 K for these classical spins.", "The remaining notes are on the crystal's structure and ground state.", "The ground state's moments on plutonium are the spins alone, without the orbital moments that spin–orbit coupling brings. The real moments on plutonium, and their order, may be quite different, or they may vanish.", "The magnetic order is undecided, since the lowest states are too close to rank with confidence."]}, "run_times": {"this_property": ["r²SCAN+rVV10 single point, 12 runs (spin-polarised): from 90 s (22 atoms, 30 k-points) to 8.0 min (44 atoms, 15 k-points) on 16 vCPUs (Intel Xeon), summing to 46 min.", "UppASD, classical Heisenberg Monte Carlo temperature scan with the model's ground state (2 spins and 10 couplings per cell, supercells of some thousands of spins): 16 s on 16 vCPUs (Intel Xeon).", "Together these used 12 vCPU-hours."]}}